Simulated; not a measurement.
{"formula": "HgCd3Te4", "space_group": "I-42m", "property": "point defect", "of": {"defect": "Te on Hg's site"}, "method": {"name": "HSE06 supercell at one k-point, with the atoms held where r²SCAN+rVV10 left them after a search in PBEsol, and corrected for its size", "program": "VASP 6.6.1, with our DFT code for the band gap and the permittivities, and pydefect 0.10.1 for the correction", "known_error": "This sort of defect wasn't checked systematically, but donors' levels deeper than 0.1 eV were 0.3 eV from measured ones on average, and anion vacancies' 0.5 eV."}, "notes": ["Charges from +4 to −2 were calculated, in a supercell of 48 atoms whose images lie 12.2 Å apart. There, at one mean-value k-point, away from Γ, VASP relaxed 24 defect structures with PBEsol, and then, with r²SCAN+rVV10, the best at each charge that the defect held. A relaxation stops, often at its first step in the second functional, once it is predicted to gain under 4 meV more in the first or 8 meV in the second, and that gain is counted. One that runs out of steps may have up to 50 meV left. The size correction (after Kumagai and Oba) uses a static permittivity of 12.9.", "The remaining notes are on the crystal's structure and ground state.", "Without spin–orbit coupling, a narrow gap in r²SCAN+rVV10 of a compound of Sb, Te, Hg or Tl can be too wide as well as too narrow.", "With spin–orbit coupling a gap in r²SCAN+rVV10 is usually too narrow, so it needn't be nearer the real one than the gap without."], "caution": "Some of these results are doubtful; see the notes after them.", "values": {"host_band_gap_eV": 1.15, "stable_charges": [2, 1, 0], "transition_levels": [{"charges": "+2/+1", "above_valence_band_eV": 0.17, "below_conduction_band_eV": 0.98}, {"charges": "+1/0", "above_valence_band_eV": 0.38, "below_conduction_band_eV": 0.77}]}, "structure": {"cell": {"a": 6.518, "c": 13.042}, "sites": [["Hg", "2a", 0, 0, 0], ["Cd", "2b", 0, 0, 0.5], ["Cd", "4d", 0, 0.5, 0.25], ["Te", "8i", 0.2494, 0.2494, 0.3747]], "relaxed_in": "r²SCAN+rVV10", "starting_structure": "a calculated one from the Alexandria database"}, "ground_state": {"method": "r²SCAN+rVV10", "program": "our DFT code", "energy_above_hull_meV_per_atom": 3, "magnetic_order": "none"}, "notes_on_the_results": {"notes": ["VASP then ran HSE06 on five of the defect's structures and on the perfect cell, with the atoms held. Those are the states that were stable in r²SCAN or might become so, and the hybrid hasn't tested any other charge. The valence-band top is the perfect cell's highest level, moved by r²SCAN's step from its k-point to the true top, and the gap of 1.1 eV is HSE06's by our DFT code. These values leave out spin–orbit coupling, which narrows the ground state's gap by 0.25 eV.", "As the Fermi level rises through the gap, the defect's charge goes from +2 to +1, then 0. (+2/+1) lies 0.17 eV above the valence-band top and 0.98 eV below the conduction-band bottom. (+1/0) lies 0.38 eV above the valence-band top and 0.77 eV below the conduction-band bottom. No negative state was found to be stable in the gap (though the crossing (0/−1) lies only 0.23 eV inside the conduction band).", "Counting from the valence-band top, the study from r²SCAN+rVV10's energies, in the same gap, has (+2/+1) at 0.09 eV; (+1/0) at 0.38 eV; (0/−2) at 1.13 eV.", "At a charge of +2, it has 4 Te at 2.97 Å, where Hg had 4 Te at 2.83 Å. At a charge of +1, with one unpaired electron and 85% of the atoms' spin on two Te, it has 4 Te at 2.93 to 3.38 Å, where Hg had 4 Te at 2.83 Å, and lies 0.6 Å off the site. At a charge of 0, it has 3 Te at 2.93 Å, where Hg had 4 Te at 2.83 Å (of which 1 Te is now 3.71 Å away), and lies 1.0 Å off the site.", "That near the valence-band top, and at so high a charge, (+2/+1) may not lie in the gap at all, given the error of the correction for the cell's size.", "Places off the site weren't searched at a charge of +4, and so small an ion may lie lower at one. Only the nearest neighbours are listed, so longer bonds may be left out.", "The charge +1 is stable by only 0.10 eV, which is within this method's error, so it may not be stable at all.", "Another form of this crystal is 1 meV per atom lower, so this one may be unstable to a distortion that this supercell can't hold."]}, "run_times": {"this_property": ["Our DFT code, r²SCAN single point, 2 runs (8 atoms): 5 s (32 k-points) and 15 s (147 k-points) on 4 vCPUs (Intel Xeon 6975P-C).", "Our DFT code, r²SCAN single point with band energies, 3 runs (8 atoms, 75 k-points): from 7 s (bands at 4 k-points) to 22 s (bands at 61 k-points) on 4 vCPUs (AMD EPYC), summing to 49 s.", "Our DFT code, HSE06 single point (8 atoms, 75 k-points): 80 s on 16 vCPUs (Intel Xeon).", "Our DFT code, r²SCAN DFPT Γ-point phonons, permittivity and Born charges with their ground state (8 atoms, 147 k-points, further k-points of its own for the field's response): 69 s on 16 vCPUs (AMD EPYC).", "pydefect, finite-size charge corrections, 27 runs: 2 to 3 s each on 4 vCPUs, summing to 57 s.", "Its runs, timed or not, include those on the perfect crystal, and the semilocal search for the defect's structures."]}}